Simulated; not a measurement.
{"formula": "Pt2GeSi", "space_group": "Pmc2_1", "property": "orbital make-up of the electronic states", "method": {"name": "r²SCAN, with Löwdin's projections of the states", "program": "our DFT code", "known_error": "In our tests on 61 crystals, our DFT code and VASP agreed within 0.05 eV on a centre and 1 point on a share nine times in ten, but another choice of orbitals often changes a share by 10 to 60% of itself, and typically moves a centre by 0.1 eV, or by 0.3 for an early metal's d and 0.7 for a metal's p."}, "notes": ["Our DFT code projects the states on free atoms' orbitals, made orthogonal by Löwdin's method, and our own script averages over energy, so counts and shares are approximate.", "A shell's centre is the mean energy of the middle 80% of its filled states, over all its element's atoms, and its marks are the means around their 10% and 90% points. Its count includes its share of the bonds, so a formally empty shell has one too.", "Energies are from the Fermi level, and states are counted down to −12 eV, or −17 for Ge 4s, Ge 4p and Si 3p. A shell may have gaps between its marks, so its centre is a mean and needn't be a level. Weight in a distant band can pull a mark far out, and the centre too.", "Densities of states are of both spins, and are converged to about 5%, except beside narrow peaks and in dips. Those at the Fermi level are averaged over about 0.1 eV, so beside a steep edge they take in its tail.", "The rest of the states lies in shells that aren't named, such as most elements' outer s, or in no orbital, as between the atoms. Most metals' empty p shells aren't projected on, so their neighbours' counts and shares take in part of that weight.", "These states are calculated without spin–orbit coupling, which would split Pt 5d."], "caution": "The crystal's structure or ground state is in some doubt; see the notes after the results.", "structure": {"cell": {"a": 3.667, "b": 6.05, "c": 5.69}, "sites": [["Pt", "2a", 0, 0.0465, 0], ["Pt", "2b", 0.5, 0.4323, 0.0168], ["Ge", "2a", 0, 0.3386, 0.6912], ["Si", "2b", 0.5, 0.1653, 0.3251]], "relaxed_in": "r²SCAN", "starting_structure": "a calculated one from the Open Quantum Materials Database"}, "values": {"filled_shells": {"Pt 5d": {"electrons_per_atom": 8.9, "centre_eV": -4.75, "lower_mark_eV": -7.2, "upper_mark_eV": -2.6}, "Ge 4s": {"electrons_per_atom": 1.5, "centre_eV": -9.76, "lower_mark_eV": -12.3, "upper_mark_eV": -2.8}, "Ge 4p": {"electrons_per_atom": 2.7, "centre_eV": -5.04, "lower_mark_eV": -8.8, "upper_mark_eV": -1.5}, "Si 3p": {"electrons_per_atom": 2.7, "centre_eV": -5.02, "lower_mark_eV": -8.8, "upper_mark_eV": -1.5}}, "states_at_the_fermi_level_per_eV_per_atom": 0.22, "mean_states_per_eV_per_atom_in_ranges_from_the_fermi_level": {"−1.5 to 0 eV": 0.22, "−0.3 to 0 eV": 0.21, "0 to 0.3 eV": 0.25, "0 to 1.5 eV": 0.35}, "shares_at_the_fermi_level_percent": {"Pt 5d": 41, "Si 3p": 18, "Ge 4p": 17, "Ge 4s": 9, "the rest": 14}, "states_at_the_fermi_level_per_eV_per_atom_of_its_element": {"Pt 5d": 0.18, "Ge 4s": 0.079, "Ge 4p": 0.15, "Si 3p": 0.16}}, "ground_state": {"method": "r²SCAN", "program": "our DFT code", "energy_above_hull_meV_per_atom": 27, "magnetic_order": "none"}, "notes_on_the_results": {"notes": ["Within 1.5 eV of the Fermi level the density of states, per eV and atom and averaged over about 0.1 eV, is highest (0.45) at the upper end of that range. Within 1.5 eV of the Fermi level it is lowest (0.16) at −1.20 eV.", "The remaining notes are on the crystal's structure and ground state.", "Another structure of this formula, one from OQMD in space group P2_1/m, lies 18 meV per atom below the crystal."]}, "run_times": {"this_property": ["Our DFT code, r²SCAN single point with density of states (8 atoms, 360 k-points, 2,376-point k-mesh for the density of states): 62 s on 16 vCPUs (Intel Xeon)."]}}